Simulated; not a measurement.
{"formula": "ScFe6Ge4", "space_group": "R-3m", "property": "surface energy and work function", "of": {"face": "(1 0 -1 1)", "terminations": ["Sc, with Fe at 0.48 Å beneath it as cut", "FeGe, with Ge at 0.91 Å beneath it as cut"]}, "method": {"name": "r²SCAN on a slab", "program": "dft", "known_error": "In our r²SCAN tests on four faces of Fe and Ni, work functions were 0.25 to 1.0 eV too low, and Fe's mean surface energy matched measurement; other magnets' are untested."}, "notes": ["The slab was started in the crystal's magnetic order, and no other was tried at the face.", "The surface stress is rough: in our test on one face of a metal, it went from 0.8 to 1.9 N/m with the mesh and the thickness.", "The moments are sizes, for each element's outermost atoms, however deep those lie. Each is within a sphere whose radius is about 0.4 of its atom's shortest bond, so a change in that bond at the face changes the value by that alone.", "The slab's two sides differ, so its energy and stress are their means, and any pair of numbers is in the order of the terminations.", "The slab is bare and stoichiometric. A learned potential (PET-OMat) chose its cut and starting positions, from which r²SCAN relaxed it, with its middle held. A reconstruction may have been missed, and no other thickness was tried.", "The remaining notes are on the crystal's structure and ground state.", "r²SCAN can give a metal moments that are too large, or that the real one lacks, and can choose the wrong order."], "structure": {"cell": {"a": 5.095, "c": 19.977}, "sites": [["Sc", "3a", 0, 0, 0], ["Fe", "18h", 0.1623, 0.8377, 0.4368], ["Ge", "6c", 0, 0, 0.1306], ["Ge", "6c", 0, 0, 0.3329]], "relaxed_in": "r²SCAN", "starting_structure": "a calculated one from the Materials Cloud three-dimensional crystals database, as copied in the data set Massive Atomic Diversity", "slab": {"atoms": 66, "thickness_A": 12.9, "surface_cell": {"a": 5.09, "b": 13.64, "gamma": 90.0}}}, "values": {"mean_surface_energy_J_per_m2": 1.53, "work_function_eV": [3.28, 4.58], "mean_tensile_surface_stress_averaged_over_directions_N_per_m": 2.0, "outer_atoms_move_out_from_slab_middle_A": [{"Sc": -0.29}, {"Ge": 0.01, "Fe": -0.22}], "moment_within_spheres_of_topmost_atoms_μB": [{"Fe": 2.94}, {"Fe": 2.89}], "their_moment_within_spheres_in_the_crystal_μB": [{"Fe": 2.71}, {"Fe": 2.71}]}, "ground_state": {"method": "r²SCAN", "program": "dft", "energy_above_hull_meV_per_atom": 0, "magnetic_order": "antiferromagnetic"}, "notes_on_the_results": {"notes": ["The cut breaks 23.0 Fe–Ge (2.49 to 2.60 Å), 17.3 Sc–Fe (3.28 Å), 11.5 Fe–Fe (2.61 Å) and 11.5 Sc–Ge (2.61 to 2.94 Å) bonds per nm², for the two new faces together.", "Another cut of this face gives 1.51 J/m²."]}, "run_times": {"this_property": ["The learned potential PET-OMat, first guess at the structure, which DFT may not use (22 atoms): 9 s on 4 vCPUs (Intel Xeon).", "The learned potential PET-OMat, screening and relaxations of candidate slabs, 3 runs (at most 96 atoms): from 40 s (1 face) to 2.0 min (7 faces) on 16 vCPUs (AMD EPYC), summing to 4.2 min.", "r²SCAN relaxation in a fixed cell, 5 runs (spin-polarised, cell with vacuum): from 25 s (22 atoms, 64 k-points, 4 steps) to 6.4 min (66 atoms, 24 k-points, 6 steps) on 16 vCPUs (AMD EPYC), summing to 19 min.", "r²SCAN single point, 9 runs (spin-polarised): from 34 s (22 atoms, 121 k-points, cell with vacuum) to 6.1 min (44 atoms, 385 k-points) on 16 vCPUs (AMD EPYC), summing to 27 min.", "Together these used 13 vCPU-hours.", "These runs were for 5 cuts of its faces together."]}}